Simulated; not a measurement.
{"material": "Ti₅Si₃ on ZnTe(001)", "family": "semiconductors under one contact", "design": {"semiconductor": "ZnTe", "face": "(001)", "contact": "Ti5Si3"}, "name": "Ti₅Si₃ on ZnTe(001)", "semiconductor": "ZnTe", "semiconductor_face": "(001)", "contact": "Ti5Si3", "contact_structure": "Mn₅Si₃ type", "contact_space_group": "P6_3/mcm", "spin": "none, so any magnetic order is left out", "terminating_element": null, "segregated_element": null, "method": "Periodic cells of alternating semiconductor and contact, each with two interfaces and its own orientation of the contact, which takes the strain. The learned potential PET-MAD chose each cell's endings and arrangement. Our DFT code then relaxed all but the semiconductor's middle in r²SCAN (PAW, 480 eV). A barrier joins r²SCAN's Fermi level to the bulk's HSE06 band edges through the electrostatic potential in that middle, with spin–orbit coupling in the valence edge. It and the interface energy are means of the cell's two interfaces. The interface energy is against the bulk semiconductor and the strained contact, whose strain energy is the learned potential's, at the chemical potentials given, and against the pure element for any added atoms. A relaxation has settled once its forces are under 0.12 eV/Å and the next step promises under 0.03 eV, or once they are under 0.35 eV/Å and two steps have gained under 0.03 eV.", "check_against_measurements": {"summary": "The calculated electron barriers were compared with 84 published values, for cleanly laid metals and a few silicides on 16 semiconductors, and their difference between two semiconductors under one contact was 0.42 eV off (root mean square), or 0.38 eV without two partly finished cases. Diamond, SiC, GaN and ZnO were then set aside, as their barriers had been 0.6 to 1.2 eV off in separate checks of changing the contact, and on the other eleven it was 0.30 eV off, against 0.58 eV for predicting none, with barriers that were 0.16 eV too low on average, and nearly 0.4 eV on ZnS, ZnTe and CdTe. The difference between two contacts on one III–V crystal was worse than predicting none, and so was that between two nitrides or other such compounds on Si or Ge. On Ge, counting a later comparison, six of the seven contacts that were calculated under 0.35 eV measure 0.49 to 0.60. The ordered alloys, InAs, GaSb, AlSb, AlP, BP, BAs, BeTe, CdSe, the polar faces of CdS, compound contacts on any of these but Si and Ge, hole barriers, interface energies and the effect of changing the face are unchecked.", "properties": {"electron barrier": {"bar": "missed, with an error in a change of 0.42 eV, against a bar of 0.40 and 1.50 for predicting no change, once two partly finished cases are counted", "least_change_taken_as_resolved": "0.45 eV"}}, "failed": {"a barrier's change between two contacts on one III–V crystal": "an error in a change of 0.22 eV, against a bar of 0.40 and 0.17 for predicting no change", "a barrier's change between two nitrides or other such compounds on Si or Ge": "an error in a change of 0.36 eV, against a bar of 0.40 and 0.26 for predicting no change"}}, "notes": ["every interface is clean and at 0 K; the search lets the outer 3 to 4 Å of each crystal mix, which for a reactive metal can take up most or all of the contact, as that may be only 11 Å thick", "the search is short and can miss the lowest arrangement, and the barriers have no image lowering or band bending", "the k-mesh is shifted to leave out the zone's centre, so states at a band's very edge aren't sampled; a negative barrier means that the Fermi level lies in the band, and its size is rough", "VASP supplied the band edges' small steps from the k-mesh to the true extrema, and the spin–orbit shift"], "caution": "Some of these results are doubtful; see the notes after them.", "electron_barrier_eV": 1.32, "hole_barrier_eV": 0.64, "hse06_band_gap_eV": 1.96, "interface_energy_J_per_m2": 0.97, "values_are": "means over the cells", "cells_without_a_result": 0, "barrier_standard_error_eV": 0.29, "barrier_standard_error_is": "from these cells' scatter", "chemical_potentials_against_the_elements_eV": {"Zn": -0.57, "Te": -0.57, "Ti": -0.65, "Si": -1.08}, "cells": [{"contact_face": "(11-21)", "contact_strains_percent": [-3.3, -5.2], "area_angstrom2": 74.8, "formula": "Si24Te37Ti47Zn29", "electron_barrier_eV": 1.61, "hole_barrier_eV": 0.35, "interface_energy_J_per_m2": 0.77, "rough_electron_barriers_at_the_semiconductors_upper_and_lower_faces_from_the_field_in_its_middle_eV": [1.33, 1.89], "k_mesh": [4, 4, 1], "largest_force_eV_per_angstrom": 0.066, "relaxation_settled": true, "thickest_mixed_layer_angstrom": 0.0, "contact_atoms": 71, "contact_atoms_over_3.6_angstrom_from_the_semiconductors": 47, "structure_from_the_learned_potential": {"lattice_angstrom": [[8.647, 0.0, 0.0], [0.0, 8.647, 0.0], [-2.76, -2.928, 40.59]], "species": ["Ti", "Ti", "Ti", "Ti", "Ti", "Ti", "Ti", "Si", "Si", "Si", "Ti", "Ti", "Si", "Si", "Ti", "Si", "Ti", "Ti", "Ti", "Ti", "Ti", "Ti", "Te", "Te", "Te", "Te", "Zn", "Zn", "Te", "Te", "Te", "Te", "Zn", "Zn", "Zn", "Zn", "Te", "Te", "Te", "Te", "Zn", "Zn", "Zn", "Zn", "Te", "Te", "Te", "Te", "Zn", "Zn", "Zn", "Zn", "Te", "Te", "Te", "Te", "Zn", "Zn", "Zn", "Zn", "Te", "Te", "Te", "Te", "Zn", "Zn", "Zn", "Zn", "Te", "Te", "Te", "Te", "Zn", "Zn", "Zn", "Zn", "Te", "Te", "Te", "Te", "Zn", "Zn", "Zn", "Te", "Te", "Te", "Te", "Te", "Ti", "Ti", "Ti", "Ti", "Ti", "Ti", "Ti", "Ti", "Si", "Si", "Si", "Ti", "Ti", "Si", "Si", "Si", "Ti", "Ti", "Ti", "Ti", "Ti", "Ti", "Ti", "Ti", "Si", "Si", "Si", "Ti", "Ti", "Si", "Si", "Si", "Ti", "Ti", "Ti", "Ti", "Ti", "Ti", "Ti", "Ti", "Si", "Si", "Si", "Ti", "Ti", "Si", "Si", "Si", "Ti"], "cartesian_positions_angstrom": [[5.538, 5.21, -17.906], [3.406, 7.337, -17.912], [0.53, 8.14, -17.843], [6.34, 2.339, -17.841], [3.447, 3.041, -17.846], [1.236, 5.253, -17.847], [0.649, 2.452, -17.099], [2.443, 0.751, -16.582], [7.6, 4.251, -16.574], [7.488, 0.647, -16.368], [4.953, 0.83, -16.21], [7.672, 6.762, -16.181], [5.16, 6.966, -16.159], [1.588, 6.895, -15.97], [3.323, 5.124, -16.007], [5.089, 3.393, -15.97], [0.654, 0.267, -14.736], [7.103, 2.454, -14.723], [2.877, 2.485, -14.74], [0.691, 4.692, -14.735], [3.422, 7.792, -14.524], [5.982, 5.223, -14.53], [4.944, 1.174, -13.361], [8.038, 6.748, -13.299], [3.411, 5.207, -13.258], [0.615, 2.418, -12.974], [1.918, 2.197, -10.476], [6.677, 6.537, -10.706], [6.47, 4.134, -10.052], [2.19, 8.412, -10.028], [6.509, 0.259, -9.963], [2.132, 4.587, -9.836], [0.027, 8.618, -8.442], [4.335, -0.005, -8.442], [4.358, 4.335, -8.41], [8.58, 4.321, -8.392], [4.339, 6.498, -6.862], [4.32, 2.159, -6.875], [-0.016, 6.488, -6.854], [0.002, 2.141, -6.87], [6.486, 2.162, -5.35], [6.486, 6.486, -5.35], [2.162, 2.162, -5.35], [2.162, 6.486, -5.35], [6.486, 4.324, -3.822], [6.486, 8.647, -3.822], [2.162, 4.324, -3.822], [2.162, 8.647, -3.822], [0.0, 0.0, -2.293], [0.0, 4.324, -2.293], [4.324, 0.0, -2.293], [4.324, 4.324, -2.293], [0.0, 2.162, -0.764], [0.0, 6.486, -0.764], [4.324, 2.162, -0.764], [4.324, 6.486, -0.764], [2.162, 6.486, 0.764], [2.162, 2.162, 0.764], [6.486, 6.486, 0.764], [6.486, 2.162, 0.764], [2.162, 8.647, 2.293], [2.162, 4.324, 2.293], [6.486, 8.647, 2.293], [6.486, 4.324, 2.293], [4.324, 4.324, 3.822], [4.324, 0.0, 3.822], [8.647, 4.324, 3.822], [8.647, 0.0, 3.822], [4.324, 6.486, 5.35], [4.324, 2.162, 5.35], [8.647, 6.486, 5.35], [8.647, 2.162, 5.35], [6.491, 2.129, 6.839], [6.499, 6.462, 6.849], [2.178, 2.182, 6.95], [2.173, 6.528, 6.919], [6.023, 8.621, 8.238], [2.054, 4.381, 8.477], [2.224, 8.658, 8.537], [6.671, 4.271, 8.531], [8.413, 8.639, 8.925], [4.334, 4.509, 9.609], [7.615, 4.218, 11.112], [4.973, 6.627, 11.426], [1.113, 2.431, 11.518], [7.338, 0.266, 11.612], [4.781, 2.841, 12.053], [1.285, 6.518, 12.1], [3.25, 4.894, 12.886], [3.375, 7.916, 13.34], [6.263, 5.001, 13.358], [0.382, 4.204, 13.537], [7.045, 2.116, 13.564], [0.461, 0.049, 13.656], [2.56, 2.042, 13.68], [6.203, 7.826, 13.922], [8.017, 6.344, 14.627], [4.726, 1.002, 14.636], [4.44, 6.092, 14.874], [4.804, 3.55, 14.95], [1.908, 6.459, 14.955], [2.297, 3.971, 15.167], [7.27, 3.73, 15.481], [2.102, 0.25, 15.52], [0.512, 2.141, 15.911], [6.325, 1.365, 16.548], [8.379, 7.94, 16.561], [3.45, 2.142, 16.578], [0.492, 5.095, 16.582], [6.278, 5.868, 16.625], [4.245, 7.914, 16.643], [3.455, 5.09, 17.239], [5.306, 3.524, 17.624], [1.893, 6.942, 17.629], [1.632, 3.271, 18.005], [2.014, 0.76, 18.136], [7.768, 3.643, 18.12], [8.156, 1.14, 18.267], [4.482, 0.89, 18.614], [7.892, 6.11, 18.617], [6.344, 7.978, 18.983], [3.491, 7.183, 19.643], [5.545, 5.124, 19.642], [0.645, 7.96, 19.68], [6.328, 2.282, 19.681], [3.482, 3.049, 19.698], [1.412, 5.117, 19.7], [0.631, 2.264, 20.388], [2.507, 0.689, 20.733], [7.703, 4.144, 20.727], [7.464, 0.451, 21.089], [7.881, 6.607, 21.254], [4.972, 0.869, 21.253], [5.38, 7.015, 21.318], [1.71, 6.686, 21.694], [5.048, 3.343, 21.697], [3.532, 5.165, 22.19]]}, "structure_relaxed_in_r2scan": {"lattice_angstrom": [[8.647, 0.0, 0.0], [0.0, 8.647, 0.0], [-2.737, -2.902, 40.613]], "species": ["Ti", "Ti", "Ti", "Ti", "Ti", "Ti", "Ti", "Si", "Si", "Si", "Ti", "Ti", "Si", "Si", "Ti", "Si", "Ti", "Ti", "Ti", "Ti", "Ti", "Ti", "Te", "Te", "Te", "Te", "Zn", "Zn", "Te", "Te", "Te", "Te", "Zn", "Zn", "Zn", "Zn", "Te", "Te", "Te", "Te", "Zn", "Zn", "Zn", "Zn", "Te", "Te", "Te", "Te", "Zn", "Zn", "Zn", "Zn", "Te", "Te", "Te", "Te", "Zn", "Zn", "Zn", "Zn", "Te", "Te", "Te", "Te", "Zn", "Zn", "Zn", "Zn", "Te", "Te", "Te", "Te", "Zn", "Zn", "Zn", "Zn", "Te", "Te", "Te", "Te", "Zn", "Zn", "Zn", "Te", "Te", "Te", "Te", "Te", "Ti", "Ti", "Ti", "Ti", "Ti", "Ti", "Ti", "Ti", "Si", "Si", "Si", "Ti", "Ti", "Si", "Si", "Si", "Ti", "Ti", "Ti", "Ti", "Ti", "Ti", "Ti", "Ti", "Si", "Si", "Si", "Ti", "Ti", "Si", "Si", "Si", "Ti", "Ti", "Ti", "Ti", "Ti", "Ti", "Ti", "Ti", "Si", "Si", "Si", "Ti", "Ti", "Si", "Si", "Si", "Ti"], "cartesian_positions_angstrom": [[5.546, 5.224, -17.944], [3.417, 7.352, -17.945], [0.521, 8.134, -17.857], [6.333, 2.328, -17.859], [3.424, 3.023, -17.853], [1.227, 5.228, -17.856], [0.634, 2.439, -17.131], [2.421, 0.739, -16.595], [7.587, 4.231, -16.594], [7.474, 0.632, -16.368], [4.933, 0.837, -16.237], [7.68, 6.739, -16.221], [5.181, 6.99, -16.178], [1.615, 6.904, -15.985], [3.339, 5.143, -16.031], [5.101, 3.42, -15.99], [0.662, 0.259, -14.728], [7.102, 2.466, -14.73], [2.838, 2.5, -14.775], [0.698, 4.668, -14.77], [3.441, 7.793, -14.523], [5.983, 5.245, -14.53], [4.921, 1.18, -13.395], [8.01, 6.73, -13.342], [3.436, 5.233, -13.242], [0.611, 2.424, -12.972], [1.941, 2.201, -10.457], [6.644, 6.515, -10.589], [6.478, 4.096, -10.044], [2.194, 8.41, -10.023], [6.52, 0.266, -9.972], [2.141, 4.599, -9.841], [0.038, 8.624, -8.429], [4.338, 0.002, -8.435], [4.356, 4.336, -8.402], [8.59, 4.316, -8.382], [4.343, 6.501, -6.868], [4.322, 2.161, -6.879], [-0.017, 6.486, -6.86], [0.004, 2.141, -6.87], [6.486, 2.162, -5.35], [6.486, 6.486, -5.35], [2.162, 2.162, -5.35], [2.162, 6.486, -5.35], [6.486, 4.324, -3.822], [6.486, 8.647, -3.822], [2.162, 4.324, -3.822], [2.162, 8.647, -3.822], [0.0, 0.0, -2.293], [0.0, 4.324, -2.293], [4.324, 0.0, -2.293], [4.324, 4.324, -2.293], [0.0, 2.162, -0.764], [0.0, 6.486, -0.764], [4.324, 2.162, -0.764], [4.324, 6.486, -0.764], [2.162, 6.486, 0.764], [2.162, 2.162, 0.764], [6.486, 6.486, 0.764], [6.486, 2.162, 0.764], [2.162, 8.647, 2.293], [2.162, 4.324, 2.293], [6.486, 8.647, 2.293], [6.486, 4.324, 2.293], [4.324, 4.324, 3.822], [4.324, 0.0, 3.822], [8.647, 4.324, 3.822], [8.647, 0.0, 3.822], [4.324, 6.486, 5.35], [4.324, 2.162, 5.35], [8.647, 6.486, 5.35], [8.647, 2.162, 5.35], [6.489, 2.137, 6.825], [6.495, 6.485, 6.833], [2.18, 2.19, 6.943], [2.178, 6.524, 6.912], [6.059, 8.637, 8.257], [2.056, 4.382, 8.5], [2.282, 8.658, 8.523], [6.722, 4.29, 8.53], [8.468, 8.651, 8.861], [4.371, 4.512, 9.536], [7.588, 4.245, 11.125], [4.968, 6.627, 11.48], [1.054, 2.342, 11.512], [7.295, 0.263, 11.635], [4.73, 2.857, 12.002], [1.275, 6.497, 12.068], [3.226, 4.883, 12.919], [3.344, 7.916, 13.367], [6.261, 4.98, 13.371], [0.362, 4.152, 13.547], [6.991, 2.128, 13.591], [0.44, 0.023, 13.678], [2.525, 2.026, 13.679], [6.184, 7.821, 13.924], [7.996, 6.309, 14.659], [4.694, 0.995, 14.657], [4.451, 6.103, 14.896], [4.786, 3.551, 14.947], [1.902, 6.439, 14.941], [2.275, 3.951, 15.196], [7.25, 3.725, 15.496], [2.082, 0.23, 15.535], [0.49, 2.13, 15.91], [6.315, 1.363, 16.552], [8.367, 7.932, 16.57], [3.437, 2.142, 16.578], [0.49, 5.082, 16.588], [6.268, 5.853, 16.658], [4.23, 7.914, 16.659], [3.447, 5.086, 17.246], [5.305, 3.522, 17.633], [1.893, 6.95, 17.629], [1.635, 3.279, 18.014], [1.998, 0.772, 18.143], [7.775, 3.629, 18.134], [8.143, 1.131, 18.272], [4.474, 0.891, 18.615], [7.89, 6.105, 18.622], [6.352, 7.99, 19.002], [3.494, 7.195, 19.636], [5.554, 5.129, 19.64], [0.638, 7.966, 19.679], [6.332, 2.275, 19.683], [3.484, 3.052, 19.698], [1.414, 5.121, 19.7], [0.632, 2.27, 20.397], [2.517, 0.694, 20.738], [7.706, 4.157, 20.733], [7.476, 0.464, 21.109], [7.886, 6.623, 21.262], [4.986, 0.877, 21.261], [5.378, 7.015, 21.314], [1.734, 6.705, 21.67], [5.066, 3.367, 21.678], [3.543, 5.179, 22.211]]}}, {"contact_face": "(10-10)", "contact_strains_percent": [2.9, -4.5], "area_angstrom2": 112.2, "formula": "Si36Te49Ti70Zn42", "electron_barrier_eV": 1.03, "hole_barrier_eV": 0.93, "interface_energy_J_per_m2": 1.17, "rough_electron_barriers_at_the_semiconductors_upper_and_lower_faces_from_the_field_in_its_middle_eV": [1.24, 0.81], "k_mesh": [4, 2, 1], "largest_force_eV_per_angstrom": 0.029, "relaxation_settled": true, "thickest_mixed_layer_angstrom": 0.5, "contact_atoms": 106, "contact_atoms_over_3.6_angstrom_from_the_semiconductors": 73, "structure_from_the_learned_potential": {"lattice_angstrom": [[8.647, 0.0, 0.0], [0.0, 12.971, 0.0], [-3.605, 1.865, 38.125]], "species": ["Ti", "Ti", "Ti", "Ti", "Ti", "Ti", "Ti", "Ti", "Ti", "Ti", "Ti", "Ti", "Si", "Si", "Si", "Si", "Si", "Si", "Si", "Si", "Si", "Si", "Si", "Si", "Ti", "Ti", "Ti", "Ti", "Ti", "Ti", "Ti", "Ti", "Ti", "Ti", "Ti", "Ti", "Ti", "Te", "Te", "Te", "Te", "Te", "Te", "Te", "Zn", "Zn", "Zn", "Zn", "Zn", "Zn", "Te", "Te", "Te", "Te", "Te", "Te", "Zn", "Zn", "Zn", "Zn", "Zn", "Zn", "Te", "Te", "Te", "Te", "Te", "Te", "Zn", "Zn", "Zn", "Zn", "Zn", "Zn", "Te", "Te", "Te", "Te", "Te", "Te", "Zn", "Zn", "Zn", "Zn", "Zn", "Zn", "Te", "Te", "Te", "Te", "Te", "Te", "Zn", "Zn", "Zn", "Zn", "Zn", "Zn", "Te", "Te", "Te", "Te", "Te", "Te", "Zn", "Zn", "Zn", "Zn", "Zn", "Zn", "Te", "Te", "Te", "Te", "Te", "Te", "Zn", "Zn", "Zn", "Zn", "Zn", "Te", "Te", "Te", "Te", "Te", "Te", "Ti", "Ti", "Ti", "Zn", "Ti", "Ti", "Ti", "Ti", "Ti", "Ti", "Si", "Si", "Ti", "Ti", "Ti", "Ti", "Si", "Si", "Si", "Si", "Ti", "Ti", "Ti", "Ti", "Ti", "Ti", "Ti", "Ti", "Ti", "Ti", "Ti", "Ti", "Ti", "Ti", "Si", "Si", "Si", "Si", "Si", "Si", "Si", "Si", "Si", "Si", "Si", "Si", "Ti", "Ti", "Ti", "Ti", "Ti", "Ti", "Ti", "Ti", "Ti", "Ti", "Ti", "Ti", "Si", "Si", "Si", "Si", "Si", "Si", "Ti", "Ti", "Ti", "Ti", "Ti", "Ti"], "cartesian_positions_angstrom": [[0.736, 12.78, -15.685], [6.557, 0.767, -15.629], [0.814, 9.391, -15.59], [3.695, 5.097, -15.584], [6.538, 4.148, -15.566], [3.66, 8.465, -15.548], [3.668, 0.291, -15.135], [0.804, 4.627, -15.071], [6.541, 8.925, -15.049], [2.233, 2.457, -15.038], [8.012, 6.797, -14.996], [5.098, 11.095, -14.999], [8.361, 2.271, -14.754], [2.533, 10.96, -14.655], [4.748, 2.634, -14.653], [7.667, 11.229, -14.657], [1.887, 6.968, -14.599], [5.477, 6.557, -14.583], [1.831, 0.478, -13.351], [2.641, 4.389, -13.242], [7.633, 4.861, -13.239], [5.443, 0.084, -13.26], [8.382, 8.776, -13.218], [4.741, 9.148, -13.172], [7.999, 0.288, -13.142], [2.23, 9.012, -12.961], [5.128, 4.534, -12.866], [6.624, 2.439, -12.868], [3.659, 6.772, -12.721], [0.772, 11.161, -12.643], [0.74, 2.927, -12.475], [3.597, 11.605, -12.414], [3.666, 1.893, -12.383], [6.586, 7.279, -12.33], [6.611, 10.605, -12.342], [0.845, 6.266, -12.27], [7.4, 4.585, -10.786], [7.567, 12.554, -10.618], [5.042, 5.988, -10.498], [5.434, 2.701, -10.464], [2.127, 8.446, -10.293], [2.72, 0.087, -10.197], [1.486, 4.371, -10.202], [6.555, 9.028, -10.04], [4.299, 8.629, -8.63], [0.046, 8.637, -8.542], [0.445, 12.885, -8.515], [3.849, 4.394, -8.495], [8.214, 4.287, -8.24], [4.199, 12.975, -8.122], [4.306, 2.271, -6.874], [4.272, 6.534, -6.909], [4.343, 10.719, -6.902], [0.013, 2.046, -6.929], [-0.019, 6.536, -6.898], [8.726, 10.781, -6.952], [6.486, 10.809, -5.35], [6.486, 2.162, -5.35], [6.486, 6.486, -5.35], [2.162, 10.809, -5.35], [2.162, 2.162, -5.35], [2.162, 6.486, -5.35], [6.486, 12.971, -3.822], [6.486, 4.324, -3.822], [6.486, 8.647, -3.822], [2.162, 12.971, -3.822], [2.162, 4.324, -3.822], [2.162, 8.647, -3.822], [0.0, 8.647, -2.293], [0.0, 0.0, -2.293], [0.0, 4.324, -2.293], [4.324, 8.647, -2.293], [4.324, 0.0, -2.293], [4.324, 4.324, -2.293], [0.0, 10.809, -0.764], [0.0, 2.162, -0.764], [0.0, 6.486, -0.764], [4.324, 10.809, -0.764], [4.324, 2.162, -0.764], [4.324, 6.486, -0.764], [2.162, 6.486, 0.764], [2.162, 10.809, 0.764], [2.162, 2.162, 0.764], [6.486, 6.486, 0.764], [6.486, 10.809, 0.764], [6.486, 2.162, 0.764], [2.162, 8.647, 2.293], [2.162, 12.971, 2.293], [2.162, 4.324, 2.293], [6.486, 8.647, 2.293], [6.486, 12.971, 2.293], [6.486, 4.324, 2.293], [4.324, 4.324, 3.822], [4.324, 8.647, 3.822], [4.324, 0.0, 3.822], [8.647, 4.324, 3.822], [8.647, 8.647, 3.822], [8.647, 0.0, 3.822], [4.324, 6.486, 5.35], [4.324, 10.809, 5.35], [4.324, 2.162, 5.35], [8.647, 6.486, 5.35], [8.647, 10.809, 5.35], [8.647, 2.162, 5.35], [6.491, 2.208, 6.899], [6.492, 6.523, 6.878], [6.477, 10.708, 6.868], [2.155, 2.121, 6.901], [2.17, 6.564, 6.865], [2.162, 10.776, 6.872], [6.247, 12.932, 8.349], [1.923, 8.656, 8.438], [2.359, 4.362, 8.389], [1.955, 12.925, 8.419], [6.742, 8.624, 8.469], [6.672, 4.376, 8.435], [4.326, 8.597, 9.108], [4.093, 0.262, 10.028], [4.534, 4.098, 10.041], [8.244, 12.81, 10.085], [0.34, 4.447, 10.121], [4.88, 10.482, 11.454], [3.752, 6.847, 11.555], [6.943, 2.382, 11.532], [1.77, 1.94, 11.569], [1.208, 10.712, 11.652], [7.791, 6.433, 11.774], [5.906, 12.936, 12.201], [4.36, 2.173, 12.242], [2.773, 4.406, 12.244], [7.376, 10.664, 12.574], [5.667, 4.815, 12.605], [3.053, 12.514, 12.67], [0.043, 0.266, 12.734], [0.025, 3.915, 12.884], [5.759, 8.072, 12.987], [3.128, 9.205, 13.187], [4.255, 3.686, 14.324], [4.506, 0.657, 14.335], [6.671, 2.135, 14.353], [5.001, 10.87, 14.405], [3.775, 6.452, 14.405], [2.098, 2.18, 14.38], [1.36, 7.971, 14.462], [1.604, 5.028, 14.413], [7.142, 12.347, 14.425], [7.438, 9.209, 14.474], [0.918, 10.755, 14.494], [7.891, 6.482, 14.517], [5.798, 8.175, 16.047], [0.07, 3.845, 16.025], [2.941, 12.455, 15.985], [5.846, 4.82, 15.974], [0.079, 0.473, 16.015], [2.938, 9.111, 16.1], [2.949, 4.31, 16.516], [5.819, 0.002, 16.526], [0.067, 8.646, 16.61], [1.504, 6.478, 16.619], [4.391, 2.162, 16.533], [7.263, 10.805, 16.59], [4.019, 6.672, 16.964], [6.898, 2.379, 16.918], [1.128, 11.024, 16.985], [7.636, 6.271, 16.993], [1.89, 1.931, 16.935], [4.755, 10.605, 16.968], [6.882, 8.858, 18.387], [1.138, 4.52, 18.358], [4.0, 0.209, 18.333], [4.77, 4.108, 18.316], [7.644, 12.753, 18.349], [1.881, 8.424, 18.411], [4.383, 8.641, 18.738], [7.272, 4.318, 18.716], [1.502, -0.01, 18.729], [5.82, 6.479, 18.809], [0.065, 2.152, 18.764], [2.945, 10.805, 18.811], [2.944, 5.987, 19.296], [5.823, 1.676, 19.24], [0.052, 10.319, 19.305], [0.07, 6.964, 19.304], [2.962, 2.635, 19.263], [5.826, 11.3, 19.292], [7.184, 5.794, 20.915], [1.42, 1.444, 20.895], [4.292, 10.108, 20.929], [4.474, 7.182, 20.93], [7.356, 2.857, 20.878], [1.588, 11.492, 20.934], [6.673, 8.621, 20.952], [0.904, 4.289, 20.912], [3.783, 12.918, 20.901], [4.992, 4.364, 20.861], [7.863, 0.019, 20.91], [2.101, 8.667, 20.967]]}, "structure_relaxed_in_r2scan": {"lattice_angstrom": [[8.647, 0.0, 0.0], [0.0, 12.971, 0.0], [-3.579, 1.873, 38.133]], "species": ["Ti", "Ti", "Ti", "Ti", "Ti", "Ti", "Ti", "Ti", "Ti", "Ti", "Ti", "Ti", "Si", "Si", "Si", "Si", "Si", "Si", "Si", "Si", "Si", "Si", "Si", "Si", "Ti", "Ti", "Ti", "Ti", "Ti", "Ti", "Ti", "Ti", "Ti", "Ti", "Ti", "Ti", "Ti", "Te", "Te", "Te", "Te", "Te", "Te", "Te", "Zn", "Zn", "Zn", "Zn", "Zn", "Zn", "Te", "Te", "Te", "Te", "Te", "Te", "Zn", "Zn", "Zn", "Zn", "Zn", "Zn", "Te", "Te", "Te", "Te", "Te", "Te", "Zn", "Zn", "Zn", "Zn", "Zn", "Zn", "Te", "Te", "Te", "Te", "Te", "Te", "Zn", "Zn", "Zn", "Zn", "Zn", "Zn", "Te", "Te", "Te", "Te", "Te", "Te", "Zn", "Zn", "Zn", "Zn", "Zn", "Zn", "Te", "Te", "Te", "Te", "Te", "Te", "Zn", "Zn", "Zn", "Zn", "Zn", "Zn", "Te", "Te", "Te", "Te", "Te", "Te", "Zn", "Zn", "Zn", "Zn", "Zn", "Te", "Te", "Te", "Te", "Te", "Te", "Ti", "Ti", "Ti", "Zn", "Ti", "Ti", "Ti", "Ti", "Ti", "Ti", "Si", "Si", "Ti", "Ti", "Ti", "Ti", "Si", "Si", "Si", "Si", "Ti", "Ti", "Ti", "Ti", "Ti", "Ti", "Ti", "Ti", "Ti", "Ti", "Ti", "Ti", "Ti", "Ti", "Si", "Si", "Si", "Si", "Si", "Si", "Si", "Si", "Si", "Si", "Si", "Si", "Ti", "Ti", "Ti", "Ti", "Ti", "Ti", "Ti", "Ti", "Ti", "Ti", "Ti", "Ti", "Si", "Si", "Si", "Si", "Si", "Si", "Ti", "Ti", "Ti", "Ti", "Ti", "Ti"], "cartesian_positions_angstrom": [[0.719, 12.771, -15.668], [6.553, 0.773, -15.655], [0.801, 9.409, -15.594], [3.677, 5.11, -15.609], [6.518, 4.154, -15.579], [3.65, 8.458, -15.544], [3.654, 0.29, -15.138], [0.786, 4.627, -15.088], [6.515, 8.926, -15.041], [2.218, 2.46, -15.043], [8.005, 6.806, -14.992], [5.081, 11.093, -15.014], [8.33, 2.285, -14.758], [2.521, 10.959, -14.656], [4.748, 2.626, -14.678], [7.639, 11.238, -14.663], [1.878, 6.967, -14.602], [5.479, 6.535, -14.6], [1.814, 0.475, -13.363], [2.61, 4.43, -13.263], [7.583, 4.866, -13.275], [5.46, 0.099, -13.314], [8.377, 8.797, -13.241], [4.706, 9.156, -13.181], [7.986, 0.312, -13.128], [2.216, 8.998, -12.931], [5.099, 4.532, -12.87], [6.598, 2.449, -12.836], [3.67, 6.778, -12.708], [0.752, 11.174, -12.646], [0.705, 2.96, -12.491], [3.609, 11.62, -12.416], [3.672, 1.886, -12.419], [6.594, 7.244, -12.335], [6.592, 10.592, -12.338], [0.804, 6.255, -12.284], [7.425, 4.601, -10.838], [7.597, 12.534, -10.603], [5.026, 6.016, -10.5], [5.362, 2.763, -10.453], [2.122, 8.448, -10.268], [2.75, 0.087, -10.201], [1.418, 4.339, -10.18], [6.56, 9.014, -10.035], [4.314, 8.592, -8.626], [0.022, 8.604, -8.515], [0.413, 12.919, -8.478], [3.796, 4.362, -8.535], [7.931, 4.301, -8.275], [4.17, 12.958, -8.089], [4.301, 2.261, -6.856], [4.27, 6.487, -6.908], [4.345, 10.699, -6.889], [0.018, 2.085, -6.92], [-0.018, 6.51, -6.877], [8.732, 10.783, -6.941], [6.486, 10.809, -5.35], [6.486, 2.162, -5.35], [6.486, 6.486, -5.35], [2.162, 10.809, -5.35], [2.162, 2.162, -5.35], [2.162, 6.486, -5.35], [6.486, 12.971, -3.822], [6.486, 4.324, -3.822], [6.486, 8.647, -3.822], [2.162, 12.971, -3.822], [2.162, 4.324, -3.822], [2.162, 8.647, -3.822], [0.0, 8.647, -2.293], [0.0, 0.0, -2.293], [0.0, 4.324, -2.293], [4.324, 8.647, -2.293], [4.324, 0.0, -2.293], [4.324, 4.324, -2.293], [0.0, 10.809, -0.764], [0.0, 2.162, -0.764], [0.0, 6.486, -0.764], [4.324, 10.809, -0.764], [4.324, 2.162, -0.764], [4.324, 6.486, -0.764], [2.162, 6.486, 0.764], [2.162, 10.809, 0.764], [2.162, 2.162, 0.764], [6.486, 6.486, 0.764], [6.486, 10.809, 0.764], [6.486, 2.162, 0.764], [2.162, 8.647, 2.293], [2.162, 12.971, 2.293], [2.162, 4.324, 2.293], [6.486, 8.647, 2.293], [6.486, 12.971, 2.293], [6.486, 4.324, 2.293], [4.324, 4.324, 3.822], [4.324, 8.647, 3.822], [4.324, 0.0, 3.822], [8.647, 4.324, 3.822], [8.647, 8.647, 3.822], [8.647, 0.0, 3.822], [4.324, 6.486, 5.35], [4.324, 10.809, 5.35], [4.324, 2.162, 5.35], [8.647, 6.486, 5.35], [8.647, 10.809, 5.35], [8.647, 2.162, 5.35], [6.49, 2.202, 6.908], [6.489, 6.53, 6.879], [6.473, 10.695, 6.875], [2.156, 2.12, 6.904], [2.172, 6.572, 6.87], [2.166, 10.761, 6.879], [6.252, 12.924, 8.379], [1.924, 8.653, 8.444], [2.351, 4.361, 8.404], [1.958, 12.927, 8.416], [6.747, 8.619, 8.463], [6.667, 4.371, 8.433], [4.332, 8.564, 9.139], [4.074, 0.248, 10.04], [4.533, 4.106, 10.036], [8.266, 12.811, 10.088], [0.323, 4.453, 10.118], [4.895, 10.455, 11.495], [3.762, 6.858, 11.564], [6.953, 2.394, 11.578], [1.768, 1.946, 11.608], [1.213, 10.751, 11.641], [7.778, 6.41, 11.775], [5.906, 12.939, 12.157], [4.366, 2.157, 12.258], [2.795, 4.4, 12.231], [7.386, 10.698, 12.621], [5.621, 4.84, 12.602], [3.076, 12.471, 12.71], [0.058, 0.268, 12.746], [0.045, 3.913, 12.87], [5.721, 8.053, 13.066], [3.111, 9.212, 13.182], [4.262, 3.669, 14.335], [4.531, 0.646, 14.342], [6.63, 2.191, 14.389], [5.004, 10.891, 14.419], [3.754, 6.407, 14.402], [2.143, 2.128, 14.405], [1.351, 7.991, 14.464], [1.608, 5.004, 14.415], [7.108, 12.418, 14.426], [7.469, 9.179, 14.473], [0.898, 10.801, 14.49], [7.902, 6.475, 14.507], [5.807, 8.174, 16.059], [0.073, 3.844, 16.043], [2.954, 12.47, 15.984], [5.846, 4.826, 15.961], [0.072, 0.479, 16.026], [2.953, 9.121, 16.083], [2.953, 4.311, 16.518], [5.821, 0.008, 16.545], [0.074, 8.652, 16.615], [1.511, 6.482, 16.601], [4.39, 2.161, 16.539], [7.27, 10.812, 16.57], [4.028, 6.666, 16.956], [6.898, 2.386, 16.933], [1.137, 11.035, 16.982], [7.639, 6.27, 16.985], [1.882, 1.941, 16.94], [4.761, 10.612, 16.963], [6.887, 8.871, 18.396], [1.141, 4.531, 18.365], [4.005, 0.21, 18.352], [4.773, 4.12, 18.327], [7.65, 12.756, 18.366], [1.888, 8.433, 18.414], [4.388, 8.65, 18.728], [7.275, 4.32, 18.721], [1.506, -0.001, 18.734], [5.829, 6.489, 18.814], [0.067, 2.158, 18.781], [2.949, 10.811, 18.816], [2.956, 5.993, 19.283], [5.827, 1.684, 19.238], [0.066, 10.32, 19.291], [0.067, 6.97, 19.275], [2.958, 2.644, 19.244], [5.823, 11.308, 19.274], [7.207, 5.791, 20.914], [1.439, 1.442, 20.896], [4.315, 10.11, 20.93], [4.464, 7.212, 20.925], [7.345, 2.866, 20.889], [1.584, 11.5, 20.937], [6.677, 8.627, 20.96], [0.896, 4.291, 20.907], [3.785, 12.912, 20.91], [5.007, 4.38, 20.868], [7.879, 0.027, 20.926], [2.118, 8.682, 20.965]]}}], "notes_on_the_results": {"notes": ["in cells 1 and 2 the two interfaces together are rich in the semiconductor's anions, as the search could choose among a face's endings and add atoms; a real contact with fewer to draw on could have another barrier", "the chemical potentials given are in the middle of the range that the two crystals allow; the search could add or remove atoms at those, as if from a reservoir, and the interface energy includes what that gained; had the two crystals been their only source, with pure elements left over, the same cells would give about 1.8 J/m², or less if those elements reacted in turn", "the calculated gap is 0.2 to 0.4 eV narrower than the measured one"]}, "run_times": ["structure search with the learned potential PET-MAD, 2 runs (137 to 197 atoms): 544 to 851 s each on 16 vCPUs (Intel Xeon).", "r²SCAN relaxation in our DFT code (137 atoms): 182 s on 16 vCPUs (AMD EPYC).", "r²SCAN single point in our DFT code (137 atoms): 930 s on 16 vCPUs (AMD EPYC).", "r²SCAN relaxation in our DFT code (197 atoms): 338 s on 60 vCPUs (AMD EPYC).", "r²SCAN single point in our DFT code (197 atoms): 244 s on 60 vCPUs (AMD EPYC)."]}